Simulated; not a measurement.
{"formula": "BiScO4", "space_group": "Cmmm", "property": "point defect", "of": {"defect": "interstitial Bi"}, "method": {"name": "HSE06 supercell at one k-point, with the atoms held where r²SCAN left them after a search in PBEsol, and corrected for its size", "program": "VASP 6.6.1, with our DFT code for the band gap and the permittivities, and pydefect 0.10.1 for the correction", "known_error": "This sort of defect wasn't checked systematically, but donors' levels deeper than 0.1 eV were 0.3 eV from measured ones on average, and anion vacancies' 0.5 eV."}, "notes": ["Charges from +5 to −1 were calculated, in a supercell of 72 atoms whose images lie 9.7 Å apart. There, at one mean-value k-point, away from Γ, VASP relaxed 30 defect structures with PBEsol, and then, with r²SCAN, the best at each charge that the defect held. A relaxation stops, often at its first step in the second functional, once it is predicted to gain under 4 meV more in the first or 8 meV in the second, and that gain is counted. One that runs out of steps may have up to 50 meV left. The size correction (after Kumagai and Oba) uses a static permittivity of 16.5 to 17.6 by axis.", "A shallow level's depth isn't the hybrid's own, since the model takes its mass and permittivity from the study in r²SCAN."], "caution": "Some of these results are doubtful; see the notes after them.", "structure": {"cell": {"a": 6.735, "b": 6.992, "c": 3.282}, "sites": [["Bi", "2a", 0, 0, 0], ["Sc", "2c", 0.5, 0, 0.5], ["O", "4g", 0.3059, 0, 0], ["O", "4j", 0, 0.1952, 0.5]], "relaxed_in": "r²SCAN", "starting_structure": "a calculated one from the Alexandria database"}, "values": {"host_band_gap_eV": 1.75, "stable_charges": [5, 3, 2, 1, 0], "further_charges_may_be_stable": true, "transition_levels": [{"charges": "+5/+3", "above_valence_band_eV": 0.8, "below_conduction_band_eV": 0.94}, {"charges": "+3/+2", "above_valence_band_eV": 1.64, "below_conduction_band_eV": 0.11, "kind": "shallow donor"}, {"charges": "+2/+1", "above_valence_band_eV": 1.7, "below_conduction_band_eV": 0.05, "kind": "shallow donor"}, {"charges": "+1/0", "above_valence_band_eV": 1.74, "below_conduction_band_eV": 0.01, "kind": "shallow donor"}]}, "ground_state": {"method": "r²SCAN", "program": "our DFT code", "energy_above_hull_meV_per_atom": 22, "magnetic_order": "none"}, "notes_on_the_results": {"notes": ["VASP then ran HSE06 on five of the defect's structures and on the perfect cell, with the atoms held. Those are the states that were stable in r²SCAN or might become so, and the hybrid hasn't tested any other charge. The valence-band top is the perfect cell's highest level, moved by r²SCAN's step from its k-point to the true top, and the gap of 1.7 eV is HSE06's by our DFT code. These values leave out spin–orbit coupling, which widens the ground state's gap by 0.04 eV.", "As the Fermi level rises through the gap, the defect's charge goes from +5 to +3, then +2, then +1, then 0. (+5/+3) lies 0.80 eV above the valence-band top and 0.94 eV below the conduction-band bottom. It takes more than one electron at once, but there the charge +4 lies 0.04 eV higher, so near that a negative U isn't shown. (+3/+2) is shallow: no deeper state of its electron was found, and a hydrogen-like model with a calculated band mass of 0.26 free-electron masses binds it by roughly 0.11 eV. (+2/+1) is shallow: no deeper state of its electron was found, and a hydrogen-like model with a calculated band mass of 0.26 free-electron masses binds it by roughly 0.05 eV. (+1/0) is shallow: no deeper state of its electron was found, and a hydrogen-like model with a calculated band mass of 0.26 free-electron masses binds it by roughly 0.013 eV. No negative state was found to be stable in the gap.", "Counting from the valence-band top, the study from r²SCAN's energies, in the same gap, has (+5/+4) at 0.86 eV; (+4/+3) at 0.87 eV; (+3/+2) shallow, about 0.11 eV from the conduction-band bottom by a hydrogen-like model; (+2/+1) shallow, about 0.05 eV from the conduction-band bottom by a hydrogen-like model; (+1/0) shallow, about 0.013 eV from the conduction-band bottom by a hydrogen-like model.", "At a charge of +3, it has 6 O at 2.13 to 2.51 Å, and one Sc atom has moved 2.4 Å away from it. At a charge of +5, it has 6 O at 2.03 to 2.30 Å, and one Sc atom has moved 2.6 Å away from it.", "In HSE06 some of the charge is in a band at a charge of +2, so that state is left out.", "At a charge of +5 the correction for the cell's size is 4.0 eV. It takes the charge as a point, and hasn't been tested here at so high a charge, so what rests on that state is less sure than usual. No search was made for a distortion that traps its electron on the host's atoms, and one so light is taken to stay free.", "These further numbers aren't settled. A state at a charge of +2 isn't counted, since some of the charge is in a band. If it is counted, then by HSE06's own states, at +5, +4, +3, +2 and 0, (+3/+2) lies 0.32 eV inside the conduction band. The energy of so spread an electron depends on the cell. At its one k-point, the perfect crystal's lowest empty level lies 0.81 eV above the conduction-band bottom, and the electron gains up to 0.14 eV by exchange with itself.", "Only its likeliest places were calculated, so a lower one may have been missed. At a charge of +3 and +5 it has pushed one Sc so far that it may have taken that atom's site, and left that atom as the interstitial. The two may then cost less apart. Only the nearest neighbours are listed, so longer bonds may be left out.", "The remaining notes are on the crystal's structure and ground state.", "At its size, the gap in r²SCAN is typically 20 to 40% too narrow, by our tests, and can be under half the real one."]}, "run_times": {"this_property": ["Our DFT code, r²SCAN single point (6 atoms, 128 k-points): 5 s on 4 vCPUs (AMD EPYC).", "Our DFT code, HSE06 single point with band energies (6 atoms, 216 k-points, bands at 1 k-point): 31 s on 16 vCPUs (AMD EPYC).", "Our DFT code, r²SCAN single point with band energies (6 atoms, 216 k-points, bands at 4 k-points): 6 s on 4 vCPUs (AMD EPYC).", "Our DFT code, r²SCAN DFPT Γ-point phonons, permittivity and Born charges with their ground state (6 atoms, 512 k-points, further k-points of its own for the field's response): 42 s on 16 vCPUs (AMD EPYC).", "pydefect, finite-size charge corrections, 40 runs: 2 to 3 s each on 4 vCPUs, summing to 84 s.", "Its runs, timed or not, include those on the perfect crystal, and the semilocal search for the defect's structures."]}}